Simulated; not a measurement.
{"material": "amorphous Zn₅₀Al₃₄Ga₁₆ oxide", "family": "amorphous oxide semiconductors", "design": {"base": "Zn", "second": "Ga", "second_percent": 16, "third": "Al", "third_percent": 34, "fourth": null, "fourth_percent": 0}, "nominal_atomic_percent": {"Al": 15.11, "Ga": 7.11, "O": 55.56, "Zn": 22.22}, "method": "One cell of this glass, which learned potentials quenched from the melt and DFT then relaxed. One cell's values scatter about the glass's. Springs kept the hot anions from pairing. So fast a quench leaves more disorder than a real glass has, and the composition may really crystallise or unmix. VASP then calculated the cells in r²SCAN+rVV10 at one k-point, without spin. A cell counts as relaxed if no force is over 0.15 eV/Å. A learned potential proposes how the ions follow a strain or a field, and directions in which it slides are pinned. That can leave one cell's modulus a fifth too high. The moduli are Voigt's averages, an upper bound. Neighbours are counted within 1.32 times the cation's usual distance to its three nearest anions, and their means are over the cations. The mean bond length averages each kind of bond's median. The formation energy is from the elements' crystals and molecules, whose runs had their own cutoff and k-meshes, with no correction. The electrons' responses are plain r²SCAN's. The spectrum is of independent electrons on a finer mesh, with the empty bands raised by HSE06's shift. Tauc's line is fitted where α is 30,000 to 200,000 per cm, and no gap is given where it ends well below the cells' lowest transitions. The index is at 633 nm, from ε∞ in a finite field, with that spectrum's dispersion.", "check_against_measurements": {"summary": "Against measurements on dense films and bulk glasses of oxides and oxynitrides, this method's mean error, and its root-mean-square error in a change, were: density 1% low and 5% (45 cases); Young's modulus 18% low and 21% (29 cases); index 1% high and 3% (34 cases); dielectric constant κ 3% low and 37% (76 cases); Tauc gap 13% low and 23% (31 cases, and 1 with no value). Over amorphous materials of all sorts, they were 1% high and 2% for 50 bond lengths, and 1% high and 13% for 53 coordination numbers. No formation energy or thermal conductivity was compared.", "properties": {"density": {"bar": "met", "least_change_taken_as_resolved": "12%"}, "Young's modulus": {"bar": "missed, with an error in a change of 21% (23% among films), against a bar of 11% and 64% for predicting no change", "least_change_taken_as_resolved": "26%"}, "refractive index": {"bar": "missed, with an error in a change of 4.1% among films, against a bar of 3.5% and 19% for predicting no change", "least_change_taken_as_resolved": "7%"}, "dielectric constant κ": {"bar": "missed, with an error in a change of 37% (45% among films), against a bar of 15% and 90% for predicting no change", "least_change_taken_as_resolved": "57%"}, "mean bond length": {"bar": "missed, with an error in a change of 2.7% among films, against a bar of 2% and 22% for predicting no change", "least_change_taken_as_resolved": "4%"}, "mean coordination number": {"bar": "missed, with an error in a change of 13% (15% among films), against a bar of 10% and 69% for predicting no change", "least_change_taken_as_resolved": "17%"}}}, "atoms_in_the_cell": {"Al": 15, "Ga": 7, "O": 55, "Zn": 22}, "density_g_per_cm3": 4.544, "youngs_modulus_gpa": 93.01, "mean_coordination": 4.227, "mean_bond_length_angstrom": 1.893, "formation_energy_ev_per_atom": -2.24, "static_dielectric_constant": 10.135, "refractive_index": 1.841, "bulk_modulus_gpa": 60.166, "shear_modulus_gpa": 37.433, "electronic_dielectric_constant": 3.292, "hse06_gap_between_levels_at_gamma_ev": 3.417, "failures": [], "structure_from_the_learned_potential": {"cubic_cell_side_angstrom": 10.629, "positions_angstrom": {"Al": [[8.279, 9.426, 10.022], [7.457, 8.287, 4.975], [3.103, 8.908, 10.607], [4.803, 3.059, 0.078], [8.536, 0.572, 5.651], [2.142, 8.871, 7.609], [3.733, 3.914, 5.289], [0.187, 3.656, 9.134], [2.324, 1.303, 4.571], [9.648, 1.246, 0.321], [6.389, 10.414, 7.697], [7.245, 2.449, 1.772], [5.22, 2.585, 7.739], [0.798, 3.751, 6.193], [1.749, 2.436, 1.297]], "Ga": [[9.71, 8.577, 7.138], [1.942, 7.51, 2.623], [9.147, 6.491, 9.763], [1.61, 5.357, 0.07], [8.352, 2.059, 8.497], [5.37, 7.593, 6.795], [7.727, 6.832, 1.724]], "O": [[0.66, 7.72, 3.888], [7.618, 7.755, 10.626], [0.759, 1.051, 0.58], [0.419, 3.327, 2.375], [8.284, 5.649, 8.415], [4.391, 4.584, 3.828], [8.782, 0.535, 9.572], [9.919, 10.261, 6.307], [8.078, 7.88, 3.23], [8.82, 7.538, 5.912], [9.223, 6.064, 0.976], [5.977, 6.426, 2.114], [3.773, 2.207, 4.843], [1.011, 2.091, 5.504], [5.536, 6.588, 8.273], [7.678, 0.847, 7.148], [6.822, 3.083, 8.265], [5.718, 4.539, 10.537], [1.403, 3.509, 10.504], [8.652, 1.369, 1.779], [6.653, 8.945, 6.815], [1.836, 8.818, 1.278], [0.138, 5.523, 9.555], [1.78, 5.848, 1.86], [1.468, 3.869, 7.818], [9.531, 9.563, 0.709], [3.542, 2.967, 1.314], [7.111, 4.932, 5.242], [6.049, 9.819, 1.942], [3.732, 10.502, 10.368], [4.421, 3.941, 6.899], [6.568, 9.797, 9.394], [2.064, 4.555, 5.152], [1.893, 10.622, 7.816], [10.424, 10.486, 3.386], [9.45, 8.398, 8.95], [0.825, 8.089, 6.702], [2.351, 10.231, 4.929], [3.188, 5.661, 9.904], [7.898, 3.971, 2.324], [6.277, 2.107, 3.252], [10.013, 2.562, 7.823], [10.159, 4.913, 5.823], [7.665, 10.052, 4.628], [3.658, 8.361, 6.819], [2.137, 1.418, 2.815], [1.978, 8.437, 9.329], [5.009, 0.841, 7.544], [9.438, 2.977, 10.267], [3.584, 7.839, 3.324], [6.114, 1.947, 0.507], [4.074, 2.659, 9.149], [4.473, 7.906, 0.347], [5.83, 7.484, 4.98], [8.841, 2.029, 4.785]], "Zn": [[6.558, 4.965, 8.862], [0.145, 6.592, 5.294], [8.401, 5.475, 6.501], [9.097, 9.363, 2.612], [1.26, 10.487, 2.092], [0.4, 8.978, 10.298], [9.529, 4.163, 1.311], [5.144, 8.213, 2.283], [1.578, 4.579, 3.319], [6.55, 0.263, 3.359], [4.652, 5.939, 0.577], [3.513, 8.742, 4.943], [0.499, 1.074, 7.13], [3.334, 0.821, 8.742], [5.876, 5.743, 3.992], [3.195, 4.455, 8.425], [4.445, 2.761, 3.02], [0.586, 9.462, 4.863], [7.694, 3.467, 4.272], [5.551, 0.093, 0.326], [10.062, 1.834, 3.317], [5.922, 7.862, 9.643]]}}, "structure_relaxed_by_dft": {"cubic_cell_side_angstrom": 10.548, "positions_angstrom": {"Al": [[8.112, 9.282, 10.146], [7.344, 8.192, 4.919], [3.055, 8.884, 10.512], [4.724, 3.068, 0.052], [8.39, 0.513, 5.604], [2.097, 8.804, 7.514], [3.701, 3.871, 5.251], [0.113, 3.667, 9.056], [2.329, 1.254, 4.545], [9.508, 1.353, 0.389], [6.294, 10.253, 7.652], [7.172, 2.757, 1.633], [5.145, 2.529, 7.654], [0.775, 3.775, 6.059], [1.731, 2.43, 1.298]], "Ga": [[9.576, 8.495, 7.112], [1.986, 7.534, 2.571], [9.058, 6.466, 9.721], [1.605, 5.387, 10.537], [8.204, 1.966, 8.49], [5.316, 7.465, 6.782], [7.69, 6.351, 1.837]], "O": [[0.529, 7.7, 3.693], [7.54, 7.502, 0.024], [0.682, 1.097, 0.606], [0.573, 3.357, 2.476], [8.243, 5.525, 8.375], [4.182, 4.518, 3.684], [8.586, 0.521, 9.686], [9.79, 10.185, 6.285], [8.014, 7.56, 3.289], [8.714, 7.434, 5.872], [9.386, 6.103, 1.032], [5.843, 6.39, 2.125], [3.774, 2.162, 4.838], [0.951, 2.086, 5.372], [5.477, 6.432, 8.228], [7.568, 0.785, 7.122], [6.721, 3.033, 8.216], [5.702, 4.516, 0.046], [1.326, 3.526, 10.442], [8.552, 1.599, 1.858], [6.625, 8.808, 6.75], [1.765, 8.798, 1.216], [0.152, 5.543, 9.379], [2.012, 5.876, 1.762], [1.393, 3.789, 7.713], [9.448, 9.372, 0.819], [3.491, 2.965, 1.303], [6.897, 4.884, 5.219], [6.409, 9.736, 1.685], [3.673, 10.495, 10.34], [4.408, 3.919, 6.828], [6.476, 9.625, 9.322], [2.073, 4.58, 5.144], [1.81, 0.004, 7.759], [10.281, 10.382, 3.41], [9.326, 8.363, 8.93], [0.779, 8.031, 6.59], [2.364, 10.129, 4.977], [3.214, 5.597, 9.763], [7.842, 4.3, 2.228], [6.311, 2.212, 3.124], [9.858, 2.494, 7.85], [9.985, 4.84, 5.685], [7.556, 9.937, 4.541], [3.64, 8.301, 6.802], [2.184, 1.343, 2.786], [1.95, 8.376, 9.232], [4.923, 0.782, 7.496], [9.296, 3.054, 10.266], [3.624, 8.003, 3.199], [6.081, 1.999, 0.443], [4.0, 2.653, 9.055], [4.408, 7.882, 0.357], [5.675, 7.437, 4.936], [8.694, 1.996, 4.772]], "Zn": [[6.52, 4.883, 8.879], [10.49, 6.552, 5.101], [8.251, 5.388, 6.466], [9.358, 8.771, 2.667], [1.146, 10.41, 2.078], [0.347, 8.902, 10.188], [9.695, 4.215, 1.407], [5.29, 8.284, 2.184], [2.06, 4.576, 3.196], [7.203, 0.391, 2.928], [4.513, 5.898, 0.678], [3.662, 8.728, 4.912], [0.431, 1.098, 7.08], [3.24, 0.828, 8.684], [5.677, 5.719, 3.953], [3.121, 4.427, 8.28], [4.431, 2.575, 2.977], [0.593, 9.396, 4.892], [7.511, 3.402, 4.303], [5.521, 0.147, 0.284], [10.138, 1.879, 3.503], [5.852, 7.705, 9.605]]}}, "run_times": ["melt and quench on the learned potential PET-MAD-S 1.6 (with VASP's single points, to correct its pressure), 6 runs (99 atoms): 2,118 to 3,341 s each on 16 vCPUs (AMD EPYC, Intel Xeon).", "r²SCAN+rVV10 relaxation in VASP, 6 runs (99 atoms): 461 to 2,356 s each on 16 vCPUs (AMD EPYC, Intel Xeon).", "r²SCAN response to a field in VASP, 4 runs (99 atoms): 1,636 to 2,398 s each on 16 vCPUs (AMD EPYC).", "r²SCAN+rVV10 force constants in VASP, 4 runs (99 atoms): 1,288 to 1,341 s each on 16 vCPUs (AMD EPYC, Intel Xeon).", "r²SCAN+rVV10 elastic constants in VASP, with no result: 1,596 s on 16 vCPUs (Intel Xeon).", "HSE06 levels in VASP, 4 runs (99 atoms): 215 to 334 s each on 16 vCPUs (AMD EPYC, Intel Xeon).", "r²SCAN optical spectrum in VASP, 4 runs (99 atoms): 1,592 to 1,666 s each on 16 vCPUs (AMD EPYC).", "r²SCAN+rVV10 elastic constants in VASP, 5 runs (99 atoms): 1,778 to 2,843 s each on 16 vCPUs (AMD EPYC, Intel Xeon)."]}